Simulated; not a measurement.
{"formula": "Ca2Si", "space_group": "Pnma", "property": "surface energy and band edges", "of": {"face": "(1 0 0)", "termination": "Ca, with Ca at 1.02 Å and 2 Si at 1.76 Å beneath it as cut"}, "method": {"name": "r²SCAN on a slab, with HSE06 for the band edges that are marked so", "program": "dft", "known_error": "In our tests on ten faces, ionisation energies were on average 0.4 eV off in HSE06 and 0.8 in r²SCAN, and up to 1.1 and 1.7 too low (MgO), and seven faces' affinities 0.3 and 0.4 eV off on average, and up to 0.9 and 1.2; the surface energy is untested."}, "notes": ["The cut breaks 13.8 Ca–Si (3.06 to 3.25 Å) bonds per nm², besides 18.4 Ca–Ca (3.54 to 3.62 Å) contacts, for the two new faces together.", "The slab is bare and stoichiometric. A learned potential (PET-OMat) chose its cut and starting positions, from which r²SCAN relaxed it, with its middle held. A reconstruction may have been missed."], "values": {"surface_energy_J_per_m2": 0.76, "ionisation_energy_eV": 2.37, "electron_affinity_eV": 1.83, "ionisation_energy_hse06_eV": 2.44, "electron_affinity_hse06_eV": 1.73, "gap_at_face_eV": 0.54, "tensile_surface_stress_averaged_over_directions_N_per_m": 1.1, "outer_atoms_move_out_from_slab_middle_A": {"Ca": -0.36}}, "structure": {"cell": {"a": 7.619, "b": 4.815, "c": 9.007}, "sites": [["Ca", "4c", 0.0194, 0.25, 0.1776], ["Ca", "4c", 0.1537, 0.25, 0.5751], ["Si", "4c", 0.2534, 0.25, 0.8958]], "relaxed_in": "r²SCAN", "starting_structure": "a calculated one from the Materials Project", "slab": {"atoms": 36, "thickness_A": 22.9, "surface_cell": {"a": 4.81, "b": 9.01, "gamma": 90.0}}}, "ground_state": {"method": "r²SCAN", "program": "dft", "energy_above_hull_meV_per_atom": 0, "magnetic_order": "none"}, "notes_on_the_results": {"notes": ["Another cut of this face gives 0.88 J/m².", "The remaining notes are on the crystal's structure and ground state.", "At its size, the gap in r²SCAN is typically 20 to 40% too narrow, by our tests, and can be under half the real one."]}, "run_times": {"this_property": ["The learned potential PET-OMat, first guess at the structure, which DFT may not use (12 atoms): 11 s on 4 vCPUs (AMD EPYC).", "The learned potential PET-OMat, screening and relaxations of candidate slabs, 3 runs (at most 128 atoms): from 54 s (1 face) to 3.7 min (13 faces) on 16 vCPUs, summing to 5.6 min.", "r²SCAN relaxation in a fixed cell, 8 runs (cell with vacuum): from 13 s (24 atoms, 15 k-points, 4 steps) to 25 s (36 atoms, 10 k-points, 5 steps) on 16 vCPUs (AMD EPYC), summing to 2.4 min.", "r²SCAN single point, 8 runs: from 12 s (12 atoms, 108 k-points) to 37 s (24 atoms, 24 k-points, cell with vacuum) on 4 vCPUs (AMD EPYC), summing to 2.7 min.", "r²SCAN single point, 7 runs (cell with vacuum): from 10 s (24 atoms, 18 k-points) to 29 s (36 atoms, 24 k-points) on 16 vCPUs (AMD EPYC), summing to 2.0 min.", "r²SCAN single point with band energies, 4 runs (36 atoms, cell with vacuum): from 40 s (24 k-points, bands at 18 k-points) to 65 s (24 k-points, bands at 22 k-points) on 16 vCPUs (AMD EPYC), summing to 3.3 min.", "r²SCAN single point with band energies, 2 runs (12 atoms, bands at 1 k-point): 9 s (54 k-points) and 12 s (72 k-points) on 4 vCPUs (AMD EPYC).", "HSE06 single point with band energies (12 atoms, 54 k-points, bands at 2 k-points): 23 s on 16 vCPUs (AMD EPYC).", "HSE06 single point, 4 runs (24 atoms, cell with vacuum): from 37 s (12 k-points) to 60 s (8 k-points) on 16 vCPUs (AMD EPYC), summing to 3.0 min.", "Together these used 4.7 vCPU-hours.", "These runs were for 4 cuts of its faces together."]}}